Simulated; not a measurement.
{"formula": "HfTi2ZnN", "space_group": "P4/mmm", "property": "magnetic moments under pressure", "method": {"name": "r²SCAN, from cells of slightly less and more volume with the shape and atoms relaxed, at 0 K", "program": "dft", "known_error": "In our tests of r²SCAN on three strongly magnetic metals, the net moment's fall with pressure was within 12% of the measured one in two of them, but three times too small in YFe₂, and in 29 crystals whose d ln m/d ln V was 1 or more, another meta-GGA found no magnetic order in half, and typically differed by a factor of two in the rest."}, "notes": ["The values leave out spin–orbit coupling."], "caution": "The crystal's structure or ground state is in some doubt; see the notes after the results.", "values": {"log_moment_slope_with_log_volume": 3.41, "hydrostatic_bulk_modulus_GPa": 165}, "structure": {"cell": {"a": 4.086, "c": 4.4}, "sites": [["Hf", "1a", 0, 0, 0], ["Ti", "2e", 0, 0.5, 0.5], ["Zn", "1c", 0.5, 0.5, 0], ["N", "1b", 0, 0, 0.5]], "relaxed_in": "r²SCAN", "starting_structure": "a calculated one from the Alexandria database"}, "ground_state": {"method": "r²SCAN", "program": "dft", "energy_above_hull_meV_per_atom": 67, "magnetic_order": "ferromagnetic", "kind_of_order_is_decided_in_this_method": false}, "notes_on_the_results": {"notes": ["With 2% less and more volume (steps of 0.02 in ln V), and the shape and atoms relaxed, in the same magnetic order, the pressure changes by +3.46 and −3.16 GPa, which is a bulk modulus of 165 GPa. Each 1% of volume changes a by 0.32% and c by 0.35%.", "The integral of the spin density's size, which is 0.21 μB per atom, changes by −5.65% when squeezed and by +7.99% when stretched, so d ln m/d ln V is 3.41. The net moment changes by −0.049 and +0.070 μB per formula unit.", "The remaining notes are on the crystal's structure and ground state.", "The magnetic order is undecided, since the lowest states are too close to rank with confidence. DFT often gives a metal weak moments that the real one lacks, so this one's may not be real."]}, "run_times": {"this_property": ["r²SCAN relaxation in a fixed cell, 5 runs (5 atoms, 1,152 k-points, spin-polarised, 1 step): 5 to 22 s each on 16 vCPUs, summing to 71 s."]}}